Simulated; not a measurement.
{"formula": "Cs2LiYBr6", "space_group": "Fm-3m", "property": "relaxed structure and formation energy", "method": {"name": "r²SCAN+rVV10", "program": "dft"}, "notes": ["A learned potential took the relaxation's first steps, and DFT finished it. No distortion of lower symmetry was looked for, except any that an order of spins or orbitals brings, so the crystal may be unstable against one.", "The hull is built from a list of measured and predicted phases of these elements, in the same method. Most of those were relaxed by a learned potential and then loosely by DFT, which in a few left the potential's cell as it was.", "In our tests the cohesive energies of 22 transition metals missed by 0.4 eV per atom on average, and a compound carries its elements' errors in proportion.", "The formation energy is relative to bcc Cs, bcc Li, hcp Y (ferromagnetic in r²SCAN+rVV10, unlike the real metal; the moments lower that metal by about 40 meV per Y atom) and solid Br₂.", "Our list of phases has no other structure of this formula, so none was compared.", "The relaxed crystal is itself among the listed phases, one from the Materials Project.", "The gap of a halide in r²SCAN+rVV10 is typically 25 to 35% too narrow, by our tests."], "structure": {"cell": {"a": 10.962}, "sites": [["Cs", "8c", 0.25, 0.25, 0.25], ["Li", "4a", 0, 0, 0], ["Y", "4b", 0.5, 0.5, 0.5], ["Br", "24e", 0.2472, 0, 0]], "relaxed_in": "r²SCAN+rVV10", "before_relaxation": {"source": "a calculated one from the Materials Project", "space_group": "Fm-3m", "cell": {"a": 11.075}, "sites": [["Cs", "8c", 0.25, 0.25, 0.25], ["Li", "4a", 0, 0, 0], ["Y", "4b", 0.5, 0.5, 0.5], ["Br", "24e", 0.2484, 0, 0]]}}, "values": {"formation_energy_eV_per_atom": -2.098, "energy_above_hull_meV_per_atom": 0, "cohesive_energy_eV_per_atom": 3.74, "band_gap_eV": 4.53, "gap_is_direct": true, "least_direct_gap_eV": 4.53, "density_g_per_cm3": 4.24, "volume_Å3_per_atom": 32.93, "magnetic_order": "none", "dimensions_of_bonding": 3, "is_polar": false, "nearest_neighbours_Å": {"Li–Br": 2.71, "Y–Br": 2.77, "Cs–Br": 3.88}, "neighbours": {"Cs": "12 Br at 3.88 Å [CsBr₁₂ cuboctahedron]", "Li": "6 Br at 2.71 Å [LiBr₆ octahedron]", "Y": "6 Br at 2.77 Å [YBr₆ octahedron]", "Br": "1 Li at 2.71 Å, 1 Y at 2.77 Å and 4 Cs at 3.88 Å"}, "lowest_mixture_of_other_formulas": [{"formula": "Cs3Y2Br9", "space_group": "R-3c", "share_of_atoms": 0.467, "formation_energy_eV_per_atom": -2.172, "structure_is_from": "the Materials Project"}, {"formula": "Cs3YBr6", "space_group": "P4_2/m", "share_of_atoms": 0.333, "formation_energy_eV_per_atom": -2.163, "structure_is_by_analogy": true}, {"formula": "LiBr", "space_group": "Fm-3m", "share_of_atoms": 0.2, "formation_energy_eV_per_atom": -1.736, "structure_is_from": "the Materials Project"}], "energy_above_that_mixture_meV_per_atom": -16}, "measured": ["Measured: band gap 5.7 eV.", "Measured on Cs2LiYBr6 (Fm-3m): density 4.1 g/cm³ (Ce-doped).", "Measured on Cs2LiYBr6 (elpasolite, Fm-3m): density 4.15 g/cm³ (single crystal, Ce-doped)."], "notes_on_the_results": {"notes": ["Through its 6 Br, Li shares corners with 6 Y. Through its 6 Br, Y shares corners with 6 Li. That count leaves out Cs.", "No moments survive from a start with parallel spins.", "The band gap is direct, at Γ."], "on_the_method": {"known_error": "On compounds with a large volume per atom in our tests, it missed measured formation enthalpies by 0.06 eV per atom and volumes by 1.7% on average. Its competing phases and elements may have used any of our builds. Put on one zero, their energies agreed within 0.13 meV per atom in nine of ten, but about one magnetic run in fifty ended in another state."}}, "run_times": {"relaxation_and_ground_state": ["r²SCAN+rVV10 single point, 2 runs (10 atoms): 7 s (3×3×3 k-mesh, spin-polarised) and 7 s (5×5×5 k-mesh) on 4 vCPUs (AMD EPYC).", "r²SCAN+rVV10 relaxation (10 atoms, 3×3×3 k-mesh, 4 steps): 7 s on 4 vCPUs (AMD EPYC).", "r²SCAN+rVV10 single point with band energies, 2 runs (10 atoms, 3×3×3 k-mesh): 7 s (bands at 2 k-points) and 8 s (bands at 20 k-points) on 4 vCPUs (AMD EPYC).", "Together these used 2.4 vCPU-minutes."]}}